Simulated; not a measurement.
{"formula": "NdNiSi2", "space_group": "Cmcm", "property": "electric field gradients and quadrupole couplings", "method": {"name": "r²SCAN", "program": "our DFT code", "known_error": "In our tests on 74 crystals, 83 quadrupole couplings of various elements lay typically 10% from the measured ones, and within 25% four times in five, though small ones can be far off."}, "notes": ["The gradients are for atoms at rest. Vzz is the tensor's principal value of largest size. A coupling is the size of eQVzz/h, for the isotope's tabulated quadrupole moment Q (Stone, IAEA, INDC(NDS)-0833, 2021). A site's number counts its element's sites in the structure's order.", "The gradient at Ni is less sure than the known error says. In our repeats of gradients over 0.3 × 10²¹ V/m² that passed our other checks, our DFT code's and VASP's sizes differed by over a quarter at 17 of 48 sites of Ni and 12 of 44 of Ir, against 4% of all others.", "In our tests on five metals of lanthanides with 4f in the core, each relaxed in both codes, our DFT code's and VASP's gradients at atoms other than the lanthanide and Pt differed by up to a quarter, and small ones and their asymmetries by more.", "Any hyperfine field from the 4f moments of Nd is left out.", "The remaining notes are on the crystal's structure and ground state.", "Nd is calculated as trivalent, with its 4f electrons held in the core, so their moment and levels are left out. Its PAW file is pslibrary's, regenerated with an added f projector that was set by agreement with VASP."], "caution": "Some of these results are doubtful; see the notes after them.", "values": {"sites": {"Nd": {"Vzz_1e21_V_per_m2": null}, "Ni": {"Vzz_1e21_V_per_m2": -0.84, "asymmetry": 0.74, "Vzz_axis": "along c", "isotope": "61Ni", "quadrupole_coupling_size_MHz": 3.28, "highest_NQR_line_MHz": 1.78}, "Si1": {"Vzz_1e21_V_per_m2": 2.49, "asymmetry": 0.1}, "Si2": {"Vzz_1e21_V_per_m2": -3.68, "asymmetry": 0.37}}}, "structure": {"cell": {"a": 4.139, "b": 16.405, "c": 4.046}, "sites": [["Nd", "4c", 0, 0.1069, 0.25], ["Ni", "4c", 0, 0.3185, 0.25], ["Si", "4c", 0, 0.459, 0.25], ["Si", "4c", 0, 0.7501, 0.25]], "relaxed_in": "r²SCAN", "starting_structure": "a calculated one from the Materials Project"}, "ground_state": {"method": "r²SCAN", "program": "our DFT code", "energy_above_hull_meV_per_atom": 0, "magnetic_order_without_4f_moments": "none"}, "notes_on_the_results": {"notes": ["In 10²¹ V/m², Vzz comes out as +4.67 (asymmetry 0.62) at Nd. That isn't given as a value, since the 4f electrons are frozen as a round shell, which leaves out their own gradient.", "At Ni, a coarser mesh of k-points changes the gradient by 8%.", "By Löwdin's projections, Ni's d orbitals hold 8.88 electrons, and dxy + dx²−y² − (dxz + dyz)/2 − dz² is 0.00, with z along the axis of Vzz. These counts move charge from anions to cations, so they compare only between sites with like neighbours, and to about 0.03 electron. A positive imbalance makes Vzz more positive, but uneven p orbitals, which aren't counted, often outweigh it.", "At Si1 and Si2, a coarser mesh of k-points may change the gradient by up to a quarter, or by 0.04 × 10²¹ V/m² where it is small."]}, "run_times": {"this_property": ["Our DFT code, r²SCAN single point with electric field gradients, 2 runs (8 atoms): 9 s (1,350 k-points) and 22 s (2,940 k-points) on 16 vCPUs (AMD EPYC).", "Our DFT code, r²SCAN single point (8 atoms, 630 k-points): 27 s on 4 vCPUs (AMD EPYC).", "Together these used 10 vCPU-minutes."]}}